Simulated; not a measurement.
{"formula": "RuIr6Ga", "space_group": "P4/mmm", "property": "electric field gradients and quadrupole couplings", "method": {"name": "r²SCAN", "program": "dft", "known_error": "These runs use's own PAW data, which differ from the ground state's."}, "notes": ["The gradients are for atoms at rest. Vzz is the tensor's principal value of largest size. A coupling is the size of eQVzz/h, for the isotope's tabulated quadrupole moment Q (Stone, IAEA, INDC(NDS)-0833, 2021). A site's number counts its element's sites in the structure's order.", "Spin–orbit coupling is left out, which can move the gradients at and beside Ir. In our tests it moved some heavy elements' by next to nothing, and Bi's in Bi₂Se₃ by over half."], "caution": "Some of these results are doubtful; see the notes after them.", "structure": {"cell": {"a": 3.832, "c": 7.686}, "sites": [["Ru", "1a", 0, 0, 0], ["Ir", "1c", 0.5, 0.5, 0], ["Ir", "1d", 0.5, 0.5, 0.5], ["Ir", "4i", 0, 0.5, 0.2444], ["Ga", "1b", 0, 0, 0.5]], "relaxed_in": "r²SCAN", "starting_structure": "a calculated one from the Alexandria database"}, "values": {"sites": {"Ru": {"Vzz_1e21_V_per_m2": -1.35, "asymmetry": 0.0, "isotope": "101Ru", "quadrupole_coupling_size_MHz": 15.1, "highest_NQR_line_MHz": 4.52}, "Ir1": {"Vzz_1e21_V_per_m2": -3.05, "asymmetry": 0.0, "Vzz_axis": "along c", "isotope": "191Ir", "quadrupole_coupling_size_MHz": 60.1, "highest_NQR_line_MHz": 30.1}, "Ir2": {"Vzz_1e21_V_per_m2": -10.5, "asymmetry": 0.0, "Vzz_axis": "along c", "isotope": "191Ir", "quadrupole_coupling_size_MHz": 208, "highest_NQR_line_MHz": 104}, "Ir3": {"Vzz_1e21_V_per_m2": -9.57, "asymmetry": 0.18, "Vzz_axis": "at right angles to c", "isotope": "191Ir", "quadrupole_coupling_size_MHz": 189, "highest_NQR_line_MHz": 95.0}, "Ga": {"Vzz_1e21_V_per_m2": 0.25, "asymmetry": 0.0, "isotope": "69Ga", "quadrupole_coupling_size_MHz": 1.03, "highest_NQR_line_MHz": 0.517}}}, "ground_state": {"method": "r²SCAN", "program": "dft", "energy_above_hull_meV_per_atom": 32, "magnetic_order": "none"}, "notes_on_the_results": {"notes": ["By Löwdin's projections in the DFT code, Ir1's d orbitals hold 7.85 electrons, and dxy + dx²−y² − (dxz + dyz)/2 − dz² is −0.01, with z along the axis of Vzz; Ir2's d orbitals hold 7.94 electrons, and dxy + dx²−y² − (dxz + dyz)/2 − dz² is +0.11, with z along the axis of Vzz; Ir3's d orbitals hold 7.88 electrons, and dxy + dx²−y² − (dxz + dyz)/2 − dz² is +0.02, with z along the axis of Vzz. These counts move charge from anions to cations, so they compare only between sites with like neighbours, and to about 0.03 electron. A positive imbalance makes Vzz more positive, but uneven p orbitals, which aren't counted, often outweigh it.", "The gradient at Ir1, Ir2 and Ir3 is less sure than the known error says.", "At Ru and Ga, a coarser mesh of k-points may change the gradient by up to a quarter, or by 0.04 × 10²¹ V/m² where it is small."]}, "run_times": {"this_property": ["r²SCAN single point with electric field gradients (8 atoms, 3,388 k-points): 64 s on 4 vCPUs (Intel Xeon).", "r²SCAN single point with electric field gradients on a coarser k-mesh as a check (8 atoms, 1,620 k-points): 30 s on 4 vCPUs (Intel Xeon).", "r²SCAN single point (8 atoms, 810 k-points): 28 s on 4 vCPUs (AMD EPYC).", "Together these used 8.1 vCPU-minutes."]}}